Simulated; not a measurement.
{"formula": "Pd2AuSn2", "space_group": "P3m1", "property": "Mössbauer parameters", "of": {"nucleus": "197Au"}, "method": {"name": "r²SCAN", "program": "dft", "known_error": "Those of linear gold(I) were 11 to 38% too small, and those of square-planar gold(III) up to 1.9 mm/s off, most of all where the measured one is near zero."}, "notes": ["Spin–orbit coupling is left out, which can move the gradients at and beside Au and Sn. In our tests it moved some heavy elements' by next to nothing, and Bi's in Bi₂Se₃ by over half."], "caution": "The crystal's structure or ground state is in some doubt; see the notes after the results.", "structure": {"cell": {"a": 4.462, "c": 5.658}, "sites": [["Pd", "1a", 0, 0, 0], ["Pd", "1b", "1/3", "2/3", 0.2664], ["Au", "1a", 0, 0, 0.5133], ["Sn", "1b", "1/3", "2/3", 0.7555], ["Sn", "1c", "2/3", "1/3", 0.1817]], "relaxed_in": "r²SCAN", "starting_structure": "a calculated one from the Materials Project"}, "values": {"sites": {"Au": {"isomer_shift_mm_per_s": null, "quadrupole_splitting_mm_per_s": -1.72, "Vzz_1e21_V_per_m2": -16.2, "asymmetry": 0, "Vzz_axis": "along c (towards a neighbouring Pd)"}}}, "ground_state": {"method": "r²SCAN", "program": "dft", "energy_above_hull_meV_per_atom": 45, "magnetic_order": "none"}, "notes_on_the_results": {"notes": ["The parameters are for atoms at rest. Velocities are for the γ ray of 77.3 keV. The splitting has the sign of eQVzz, for the ground level's tabulated quadrupole moment Q of +547 mb (Stone, IAEA, INDC(NDS)-0833, 2021).", "At Au the isomer shift comes out as +1.05 mm/s.", "By Löwdin's projections in the DFT code, Au's d orbitals hold 9.70 electrons, and dxy + dx²−y² − (dxz + dyz)/2 − dz² is +0.01, with z along the axis of Vzz. These counts move charge from anions to cations, so they compare only between sites with like neighbours, and to about 0.03 electron. A positive imbalance makes Vzz more positive, but uneven p orbitals, which aren't counted, often outweigh it.", "The isomer shift is against a source in Pt, from the density at the nucleus by a straight line that is fitted to the measured shifts of 12 sites. It misses those by nearly a fifth of their range, so the shift isn't given as a value.", "The remaining notes are on the crystal's structure and ground state.", "Another structure of this formula, one from Alexandria in space group C2/c, lies 6 meV per atom below the crystal."]}, "run_times": {"this_property": ["r²SCAN single point with electric field gradients (5 atoms, 3,888 k-points): 43 s on 4 vCPUs (Intel Xeon).", "r²SCAN single point with electric field gradients on a coarser k-mesh as a check (5 atoms, 2,156 k-points): 55 s on 4 vCPUs (Intel Xeon).", "r²SCAN single point (5 atoms, 972 k-points): 19 s on 4 vCPUs (AMD EPYC).", "Together these used 7.8 vCPU-minutes."]}}